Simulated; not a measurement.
{"formula": "Ba2YInSe5", "space_group": "Cmc2_1", "property": "Seebeck coefficient against doping and temperature", "of": {"carriers": "electrons"}, "method": {"name": "Boltzmann equation at a constant relaxation time, on HSE06's bands with spin–orbit coupling, as our own script fitted them to its levels and r²SCAN's", "program": "The DFT code and BoltzTraP2 26.3.1", "known_error": "In our only tests with gaps over 1 eV in r²SCAN, on three oxides and TiCoSb, whose gaps reach 2.2 eV, it fell short of all 14 measured coefficients, typically by a third. Our checks add no k-points between the lines that a note describes, so a value can occasionally be off by several times what they show, above all where many bands cross near an edge, as in a supercell."}, "notes": ["Each mass is that of one parabolic band with as many electrons and the same conductivity or Seebeck coefficient.", "The values without an axis are for grains of all orientations side by side.", "While one sign of carrier conducts, the coefficient depends on how the relaxation time changes with energy, and not on its length. The second set of values has scattering in proportion to the density of states, which in doped crystals missed measurements by more, nearly always falling short, and sometimes had the wrong sign.", "Doping only moves the Fermi level in the static crystal's bands, which is crude at 10²¹ per cm³. Phonon drag and polarons are left out, and whether the crystal can be so doped or so heated isn't calculated.", "The remaining notes are on the crystal's structure and ground state.", "The gap in r²SCAN+rVV10 is typically 20 to 30% too narrow, by our tests."], "caution": "Some of these results are doubtful; see the notes after them.", "values": {"net_doping_per_cm3": [1e+18, 1e+19, 1e+20, 1e+21], "seebeck_coefficient_microvolt_per_K": {"300 K": [-326, -147, -50, null], "600 K": [-426, -236, -96, null], "900 K": [-492, -298, -137, null]}, "seebeck_coefficient_with_scattering_by_density_of_states_microvolt_per_K": {"300 K": [-274, -101, -7, null], "600 K": [-360, -170, -34, null], "900 K": [-415, -222, -65, null]}, "seebeck_coefficient_by_axis_microvolt_per_K": {"a": {"300 K": [-329, -151, -56, null], "600 K": [-434, -245, -106, null], "900 K": [-503, -310, -148, null]}, "b": {"300 K": [-314, -134, -14, null], "600 K": [-395, -202, -34, null], "900 K": [-438, -242, -59, null]}, "c": {"300 K": [-326, -148, -51, null], "600 K": [-426, -237, -97, null], "900 K": [-492, -299, -136, null]}}, "conductivity_over_relaxation_time_1e18_per_ohm_m_s": {"300 K": [0.11, 1.0, 8.1, null], "600 K": [0.097, 0.94, 7.7, null], "900 K": [0.087, 0.85, 7.3, null]}, "conductivity_over_relaxation_time_by_axis_1e18_per_ohm_m_s": {"a": {"300 K": [0.16, 1.6, 14, null], "600 K": [0.15, 1.5, 14, null], "900 K": [0.14, 1.4, 13, null]}, "b": {"300 K": [0.057, 0.52, 2.5, null], "600 K": [0.044, 0.41, 2.1, null], "900 K": [0.032, 0.3, 1.7, null]}, "c": {"300 K": [0.1, 0.98, 7.8, null], "600 K": [0.092, 0.9, 7.5, null], "900 K": [0.083, 0.81, 7.0, null]}}, "undoped_seebeck_coefficient_microvolt_per_K": {"900 K": -750}, "undoped_seebeck_coefficient_with_scattering_by_density_of_states_microvolt_per_K": {"900 K": -1058}, "undoped_seebeck_coefficient_by_axis_microvolt_per_K": {"a": {"900 K": -939}, "b": {"900 K": -68}, "c": {"900 K": -843}}, "undoped_conductivity_over_relaxation_time_1e18_per_ohm_m_s": {"900 K": 2.9e-05}, "undoped_conductivity_over_relaxation_time_by_axis_1e18_per_ohm_m_s": {"a": {"900 K": 4.4e-05}, "b": {"900 K": 1.6e-05}, "c": {"900 K": 2.6e-05}}, "undoped_carriers_of_each_sign_per_cm3": {"900 K": 270000000000000.0}, "fermi_level_above_the_conduction_band_bottom_eV": {"300 K": [-0.03, 0.05, 0.23, null], "600 K": [-0.12, 0.01, 0.22, null], "900 K": [-0.24, -0.06, 0.19, null]}, "conductivity_mass_in_electron_masses": {"300 K": [0.26, 0.27, 0.35, null], "600 K": [0.29, 0.3, 0.36, null], "900 K": [0.33, 0.33, 0.39, null]}, "seebeck_mass_in_electron_masses": {"300 K": [0.27, 0.28, 0.36, null], "600 K": [0.3, 0.3, 0.37, null], "900 K": [0.33, 0.34, 0.39, null]}, "highest_power_factor_over_relaxation_time_1e10_W_per_m_K2_s": {"300 K": 2.3, "600 K": 7.2, "900 K": 14}, "doping_at_that_power_factor_per_cm3": {"300 K": 1e+19, "600 K": 1e+20, "900 K": 1e+20}, "seebeck_coefficient_at_that_power_factor_microvolt_per_K": {"300 K": -130, "600 K": -98, "900 K": -119}, "with_a_coefficient_of_at_least_100_microvolt_per_K": {"highest_power_factor_over_relaxation_time_1e10_W_per_m_K2_s": {"600 K": 7.2}, "doping_at_that_power_factor_per_cm3": {"600 K": 9e+19}, "seebeck_coefficient_at_that_power_factor_microvolt_per_K": {"600 K": -101}}, "gap_of_these_bands_eV": 1.92}, "structure": {"cell": {"a": 4.27, "b": 18.811, "c": 13.322}, "sites": [["Ba", "4a", 0, 0.1172, 0], ["Ba", "4a", 0, 0.1325, 0.3679], ["Y", "4a", 0, 0.2107, 0.6639], ["In", "4a", 0, 0.4482, 0.2449], ["Se", "4a", 0, 0.05, 0.6314], ["Se", "4a", 0, 0.291, 0.0238], ["Se", "4a", 0, 0.3129, 0.3127], ["Se", "4a", 0, 0.3568, 0.6813], ["Se", "4a", 0, 0.4948, 0.9163]], "relaxed_in": "r²SCAN+rVV10", "starting_structure": "a measured one from the Crystallography Open Database"}, "ground_state": {"method": "r²SCAN+rVV10", "program": "dft", "energy_above_hull_meV_per_atom": 0, "magnetic_order": "none"}, "notes_on_the_results": {"notes": ["The bands are r²SCAN's, corrected by a fit to HSE06's own levels at 36 k-points. Near the edges the fit misses a point that is left out of it by about 2 meV, on average.", "The bands have a gap of 1.92 eV, against a gap of 1.51 eV in r²SCAN with spin–orbit coupling.", "The sums count the calculated bands' states within 1.2 eV of the band edges, with BoltzTraP2's limit on the Fermi function's argument (fd._FD_XMAX) set to 60. For the second set, our script finds the mean squared velocity at each energy in bins of 0.005 meV, on up to eight randomly shifted k-meshes.", "BoltzTraP2 interpolated the bands from 405 k-points that symmetry leaves distinct, and misses further points near the edges by about 1 meV. The crystal's lattice planes lie up to 13.3 Å apart, so each k-point near a band edge was put on a line of 16 across the zone, at right angles to those planes. As a check, the sums were repeated with lines of half as many, and with a Fourier series that is smoother from one line to the next, each time with other random shifts. That changes the given tables of Seebeck coefficients and conductivities by 2% or less, with a coefficient's size taken as at least 86 μV/K and at most 500.", "The undoped values hang on the gap, and the coefficient above all on the assumption that electrons and holes have the same relaxation time. At 900 K they hold only for a perfect crystal, since a real one's defects can outnumber so few carriers. At 300 and 600 K so few carriers cross the gap that they aren't given.", "A null Seebeck coefficient at one doping is where the Fermi level would lie over 0.5 eV beyond the gap, which wasn't calculated.", "The highest power factor is sought among the dopings of 10¹⁷ to 10²¹ per cm³ that give the coefficient the carriers' own sign, and leave the Fermi level within 0.5 eV of the gap. At 600 K its coefficient is under 100 μV/K in size, so the carriers' own conduction of heat would leave a poor thermoelectric."]}, "run_times": {"this_property": ["r²SCAN single point, 2 runs (18 atoms): 20 s (20 k-points) and 53 s (80 k-points) on 4 vCPUs (AMD EPYC).", "r²SCAN single point with band energies (18 atoms, 20 k-points, bands at 48 k-points): 21 s on 16 vCPUs (AMD EPYC).", "r²SCAN single point with band energies (18 atoms, 20 k-points, bands at 4 k-points): 43 s on 4 vCPUs (AMD EPYC).", "r²SCAN+SOC single point with band energies, 4 runs (18 atoms, 20 k-points): from 28 s (bands at 6 k-points) to 1.9 min (bands at 54 k-points) on 16 vCPUs (AMD EPYC), summing to 5.2 min.", "Gaussian-process model of a hybrid's correction to the bands, 3 runs: 1 s each on 4 vCPUs (AMD EPYC), summing to 3 s.", "HSE06+SOC single point with band energies, 5 runs (18 atoms, 10 k-points, bands at 6 k-points, light settings): 2.5 to 3.2 min each on 32 vCPUs (AMD EPYC), summing to 14 min.", "r²SCAN+SOC single point with band energies, 5 runs (18 atoms, 20 k-points, bands at 64 k-points): 2.7 to 7.6 min each on 16 vCPUs (Intel Xeon), summing to 26 min.", "BoltzTraP2, band interpolation and Boltzmann transport, 3 runs (18 atoms, 36 bands): from 20 s (215 irreducible k-points) to 29 s (405 irreducible k-points) on 4 vCPUs (Intel Xeon), summing to 75 s.", "Together these used 16 vCPU-hours."]}}